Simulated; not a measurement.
{"formula": "Yb2Ni12P7", "space_group": "P-6", "property": "relaxed structure and ground state", "method": {"name": "B3LYP", "program": "dft", "in_general": "The crystal is relaxed with density functional theory in a plane-wave PAW code, using B3LYP, a hybrid functional that was fitted to molecules, with a fifth of exact exchange, with spin. DFT starts from a learned potential's guess (PET-MAD or PET-OMat) where that lies near the starting structure, and from the starting structure too where the guess goes far. A few collinear magnetic orders are tried wherever a moment survives, and the relaxation keeps the starting symmetry unless such an order lowers it. All this is at 0 K, for perfectly ordered crystals, without zero-point energy, spin–orbit coupling, a Hubbard U or long-range dispersion forces. Here r²SCAN relaxes each crystal first and searches its magnetic orders. B3LYP then relaxes it again on a coarser k-mesh, and its energy is corrected to the usual mesh by the change that r²SCAN shows between the two. In HSE06, where we tested it, that leaves an error of about 2 meV per atom in an insulator, and up to 20 in a metal. Where both functionals give a crystal no moments and a gap of over 0.15 eV, and r²SCAN shows that the coarser mesh displaces its structure, that is corrected in the same way.", "caveats": ["Elemental Ni's magnetic order and energy are in doubt, since its d orbitals have several states. In our tests in HSE06, a ferromagnet of lower symmetry lay 0.05 eV per atom below the cubic one that was compared."]}, "notes": ["Yb's 4f electrons are in the valence. Functionals often place such levels poorly, and we haven't tested B3LYP on them.", "B3LYP began from r²SCAN's result, and ran on a coarser k-mesh. Its energy is corrected to the usual mesh by the change that r²SCAN shows between the two, which in a metal leaves it uncertain by 5 to 20 meV per atom.", "Elemental Ni's magnetic order and energy are in doubt, since its d orbitals have several states. In our tests in HSE06, a ferromagnet of lower symmetry lay 0.05 eV per atom below the cubic one that was compared."], "structure": {"cell": {"a": 9.128, "c": 3.704}, "sites": [["Yb", "1a", 0, 0, 0], ["Yb", "1d", "1/3", "2/3", 0.5], ["Ni", "3j", 0.0958, 0.3951, 0], ["Ni", "3j", 0.3947, 0.2151, 0], ["Ni", "3k", 0.0491, 0.7642, 0.5], ["Ni", "3k", 0.5456, 0.1219, 0.5], ["P", "1e", "2/3", "1/3", 0], ["P", "3j", 0.0781, 0.6354, 0], ["P", "3k", 0.2646, 0.0399, 0.5]], "relaxed_in": "B3LYP", "starting_structure": "a calculated one from the Materials Project", "before_relaxation": {"space_group": "P-6", "cell": {"a": 9.016, "c": 3.658}, "sites": [["Yb", "1a", 0, 0, 0], ["Yb", "1d", "1/3", "2/3", 0.5], ["Ni", "3j", 0.1019, 0.394, 0], ["Ni", "3j", 0.3903, 0.2104, 0], ["Ni", "3k", 0.0469, 0.764, 0.5], ["Ni", "3k", 0.5464, 0.1195, 0.5], ["P", "1e", "2/3", "1/3", 0], ["P", "3j", 0.0746, 0.6274, 0], ["P", "3k", 0.2617, 0.0375, 0.5]]}}, "values": {"volume_Å3_per_atom": 12.72, "density_g_per_cm3": 7.87, "formation_energy_eV_per_atom": -0.607, "band_gap_eV": 0.0, "magnetic_order": "none"}, "notes_on_the_results": {"notes": ["Relaxed Yb₂Ni₁₂P₇: space group P-6, 21 atoms in the primitive cell, 12.72 Å³ per atom, 7.87 g/cm³", "Neighbours: Yb1 has 6 P at 2.92 Å and 12 Ni (6 at 3.04, 3 at 3.12 and 3 at 3.26 Å) [YbP₆ trigonal prism; 3 more P at 3.74 Å]. Yb2 has 6 P at 2.88 Å and 9 Ni (6 at 2.98 and 3 at 3.14 Å) [YbP₆ trigonal prism; 3 more P at 3.76 Å]. Ni1 and Ni3 have 4 P at 2.27 to 2.38 Å, 5 Ni at 2.52 to 2.82 Å and 3 Yb at 2.98 to 3.26 Å [NiP₄ tetrahedron, angles 105 to 114°]. Ni2 has 4 P (1 at 2.16, 1 at 2.23 and 2 at 2.34 Å), 7 Ni at 2.52 to 2.71 Å and 1 Yb at 3.12 Å [NiP₄ tetrahedron, angles 100 to 114°]. Ni4 has 5 P (1 at 2.29, 2 at 2.50 and 2 at 2.64 Å) and 9 Ni at 2.69 to 2.90 Å. P1 has 9 Ni (3 at 2.16 and 6 at 2.50 Å). P2 has 7 Ni (5 at 2.23 to 2.28 and 2 at 2.64 Å) and 2 Yb at 2.88 Å. P3 has 7 Ni (2 at 2.29, 4 at 2.34 and 1 at 2.38 Å) and 2 Yb at 2.92 Å. The shortest Yb–Yb distance is 3.70 Å.", "Formation energy: −0.607 eV per atom, from fcc Yb (space group Fm-3m), ferromagnetic fcc Ni (space group Fm-3m) and black P (space group Cmce; measured enthalpies usually start from red P or else from white P, which lies higher).", "Magnetism: no moments. No lower state with moments came from a search in r²SCAN, or from a start with high spins in B3LYP.", "r²SCAN had relaxed the crystal to 12.08 Å³ per atom.", "Band gap (B3LYP): none, so it is a metal."]}, "run_times": {"this_calculation": ["r²SCAN single point, 3 runs (21 atoms): from 74 s (63 k-points) to 8.0 min (63 k-points, spin-polarised) on 4 vCPUs (Intel Xeon), summing to 11 min.", "r²SCAN single point, 11 runs: from 62 s to 6.4 min (both of those: 21 atoms, 160 k-points, spin-polarised, light settings) on 16 vCPUs, summing to 39 min.", "r²SCAN single point (21 atoms, 160 k-points, spin-polarised, light settings): 7.2 min on 32 vCPUs (AMD EPYC).", "r²SCAN relaxation (21 atoms, 250 k-points, 7 steps): 2.8 min on 16 vCPUs (AMD EPYC).", "B3LYP single point (21 atoms, 63 k-points): 3.4 min on 16 vCPUs (AMD EPYC).", "B3LYP single point, 2 runs (21 atoms, 63 k-points, spin-polarised): 4.6 to 4.7 min each on 32 vCPUs (AMD EPYC).", "B3LYP relaxation (21 atoms, 63 k-points, 6 steps): 12 min on 16 vCPUs (AMD EPYC).", "Together these used 25 vCPU-hours."]}}